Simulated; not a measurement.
{"formula": "Sr2CuO2I", "space_group": "R-3m", "property": "band gap", "method": {"name": "HSE06, without phonons or spin–orbit coupling, but for the values that name the coupling", "program": "dft", "known_error": "In our tests on crystals other than halides to which it gave 4 to 6 eV, HSE06 missed 14 measured band gaps by 0.4 eV on average, nearly always too narrow, and 28 edges of absorption by as much, either way."}, "notes": ["The change that spin–orbit coupling makes to the gap is from HSE06 made self-consistent with it.", "Coordinates of k are in the reciprocal axes of the conventional cell.", "The remaining notes are on the crystal's structure and ground state.", "r²SCAN binds monovalent Cu in oxides too weakly against divalent Cu and the metal, by about 0.1 eV for each Cu atom in our test against measurement. So it makes Cu₂O unstable against CuO and Cu, though the real one is stable."], "structure": {"cell": {"a": 4.102, "c": 29.565}, "sites": [["Sr", "6c", 0, 0, 0.2522], ["Cu", "3a", 0, 0, 0], ["O", "6c", 0, 0, 0.0606], ["I", "3b", 0, 0, 0.5]], "relaxed_in": "r²SCAN", "starting_structure": "a calculated one, made by putting other elements into a structure from the Materials Project or the Crystallography Open Database and relaxing it with the learned potential PET-OMat"}, "values": {"band_gap_eV": 4.07, "gap_type": "indirect", "valence_top_at": "zone-boundary point k = (0, 0, 1.5)", "conduction_bottom_at": "zone-boundary point k = (0.5, 0, 0.5)", "least_direct_gap_eV": 4.11, "least_direct_gap_at": "zone-boundary point k = (0.5, 0, 0.5)", "band_gap_with_spin_orbit_eV": 3.77, "least_direct_gap_with_spin_orbit_eV": 3.99}, "ground_state": {"method": "r²SCAN", "program": "dft", "energy_above_hull_meV_per_atom": 14, "band_gap_eV": 2.77, "band_gap_with_spin_orbit_eV": 2.76, "magnetic_order": "none"}, "run_times": {"this_property": ["HSE06 single point with band energies (6 atoms, 100 k-points, bands at 2 k-points): 16 s on 16 vCPUs (Intel Xeon).", "HSE06 single point (6 atoms, 32 k-points): 8 s on 16 vCPUs (Intel Xeon).", "HSE06+SOC single point (6 atoms, 32 k-points): 28 s on 16 vCPUs (Intel Xeon).", "Together these used 14 vCPU-minutes."]}}